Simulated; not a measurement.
{"series": "The ions of MCp2(SH), in the gas", "what_changes": "the central atom, M", "about": "These values are gathered from the members' own records, and the series may have further members that aren't given here. A pair of members is compared in the methods that have both. The methods disagree on it if two put it in opposite orders, each by more than any stated margin, and it's otherwise too close to tell if one is within that margin. Signs are counted likewise. A percentage is null where the mean size is within the margin. Agreement between methods doesn't show that they're right.", "quantities": [{"quantity": "the vertical ionisation energy, in eV", "methods_and_checks": ["Single points in PySCF, in a triple-zeta basis with diffuse functions (quadruple zeta for CCSD(T)), on ωB97X-D3(BJ) structures, with a shared spin–orbit shift and, unless the value is vertical, zero-point energy. A member may never have been made. The check that follows covers only the members that are marked as within it. On 24 measured vertical ionisation energies of transition metals' compounds (d⁰ and d¹⁰ halides and oxides, metallocenes and two carbonyls), ωB97M-V is off by a mean of 0.22 eV (2.3%), which passes the limit of 5% that was set beforehand, as do its trends."], "members": [{"member": "ScCp2(SH)", "ωB97M-V": 8.51, "PBE0-D3(BJ)": 8.22, "r²SCAN-D4": 8.06, "B2GP-PLYP-D3(BJ)": 8.44}, {"member": "YCp2(SH)", "ωB97M-V": 8.58, "PBE0-D3(BJ)": 8.26, "r²SCAN-D4": 8.07, "B2GP-PLYP-D3(BJ)": 8.51}, {"member": "LaCp2(SH)", "ωB97M-V": 8.49, "PBE0-D3(BJ)": 8.0, "r²SCAN-D4": 7.76, "B2GP-PLYP-D3(BJ)": 8.39}], "agreement": {"margin": 0.05, "all methods": {"on_each_member's_sign": {"agree": 3, "disagree": 0}, "on_each_pair's_order": {"agree": 1, "disagree": 0, "too_close_to_tell": 2}}, "PBE0-D3(BJ) against ωB97M-V": {"on_each_member's_sign": {"agree": 3, "disagree": 0}, "on_each_pair's_order": {"agree": 1, "disagree": 0, "too_close_to_tell": 2}, "mean_difference": -0.367, "mean_absolute_difference_as_percent_of_the_mean_size": 4.3, "mean_absolute_difference_in_changes_between_members_as_percent_of_their_mean_size": 222.2}, "r²SCAN-D4 against ωB97M-V": {"on_each_member's_sign": {"agree": 3, "disagree": 0}, "on_each_pair's_order": {"agree": 1, "disagree": 0, "too_close_to_tell": 2}, "mean_difference": -0.563, "mean_absolute_difference_as_percent_of_the_mean_size": 6.6, "mean_absolute_difference_in_changes_between_members_as_percent_of_their_mean_size": 311.1}, "B2GP-PLYP-D3(BJ) against ωB97M-V": {"on_each_member's_sign": {"agree": 3, "disagree": 0}, "on_each_pair's_order": {"agree": 2, "disagree": 0, "too_close_to_tell": 1}, "mean_difference": -0.08, "mean_absolute_difference_as_percent_of_the_mean_size": 0.9, "mean_absolute_difference_in_changes_between_members_as_percent_of_their_mean_size": 33.3}}}, {"quantity": "the adiabatic ionisation energy, in eV", "methods_and_checks": ["Single points in PySCF, in a triple-zeta basis with diffuse functions (quadruple zeta for CCSD(T)), on ωB97X-D3(BJ) structures, with a shared spin–orbit shift and, unless the value is vertical, zero-point energy. A member may never have been made. Each ion has the lowest form that any start reached. Other isomers weren't searched for, and may lie lower. The check that follows covers only the members that are marked as within it. On 23 measured adiabatic ionisation energies of transition metals' compounds (small oxides, carbonyls, Cp compounds and three monofluorides), ωB97M-V is off by a mean of 0.22 eV (2.9%), which passes the limit of 5% that was set beforehand, as do its trends."], "members": [{"member": "ScCp2(SH)", "ωB97M-V": 7.9, "PBE0-D3(BJ)": 7.66, "r²SCAN-D4": 7.62, "B2GP-PLYP-D3(BJ)": 7.79}, {"member": "YCp2(SH)", "ωB97M-V": 7.99, "PBE0-D3(BJ)": 7.74, "r²SCAN-D4": 7.69, "B2GP-PLYP-D3(BJ)": 7.88}, {"member": "LaCp2(SH)", "ωB97M-V": 7.81, "PBE0-D3(BJ)": 7.55, "r²SCAN-D4": 7.5, "B2GP-PLYP-D3(BJ)": 7.68}], "agreement": {"margin": 0.05, "all methods": {"on_each_member's_sign": {"agree": 3, "disagree": 0}, "on_each_pair's_order": {"agree": 3, "disagree": 0}}, "PBE0-D3(BJ) against ωB97M-V": {"on_each_member's_sign": {"agree": 3, "disagree": 0}, "on_each_pair's_order": {"agree": 3, "disagree": 0}, "mean_difference": -0.25, "mean_absolute_difference_as_percent_of_the_mean_size": 3.2, "mean_absolute_difference_in_changes_between_members_as_percent_of_their_mean_size": 11.1}, "r²SCAN-D4 against ωB97M-V": {"on_each_member's_sign": {"agree": 3, "disagree": 0}, "on_each_pair's_order": {"agree": 3, "disagree": 0}, "mean_difference": -0.297, "mean_absolute_difference_as_percent_of_the_mean_size": 3.8, "mean_absolute_difference_in_changes_between_members_as_percent_of_their_mean_size": 16.7}, "B2GP-PLYP-D3(BJ) against ωB97M-V": {"on_each_member's_sign": {"agree": 3, "disagree": 0}, "on_each_pair's_order": {"agree": 3, "disagree": 0}, "mean_difference": -0.117, "mean_absolute_difference_as_percent_of_the_mean_size": 1.5, "mean_absolute_difference_in_changes_between_members_as_percent_of_their_mean_size": 11.1}}}, {"quantity": "the adiabatic electron affinity, in eV", "methods_and_checks": ["Single points in PySCF, in a triple-zeta basis with diffuse functions (quadruple zeta for CCSD(T)), on ωB97X-D3(BJ) structures, with a shared spin–orbit shift and, unless the value is vertical, zero-point energy. A member may never have been made. Each ion has the lowest form that any start reached. Other isomers weren't searched for, and may lie lower. The check that follows covers only the members that are marked as within it. On 36 measured adiabatic electron affinities of transition metals' compounds (mostly oxides and carbonyls, with only two halides), ωB97M-V is off by a mean of 0.20 eV (9.8%), which passes the limit of 12% that was set beforehand, as do its trends."], "members": [{"member": "ScCp2(SH)", "ωB97M-V": 0.6, "PBE0-D3(BJ)": 0.57, "r²SCAN-D4": 0.65, "B2GP-PLYP-D3(BJ)": 0.44}, {"member": "YCp2(SH)", "ωB97M-V": 0.33, "PBE0-D3(BJ)": 0.46, "r²SCAN-D4": 0.56, "B2GP-PLYP-D3(BJ)": 0.41}, {"member": "LaCp2(SH)", "ωB97M-V": 0.51, "PBE0-D3(BJ)": 0.63, "r²SCAN-D4": 0.71, "B2GP-PLYP-D3(BJ)": 0.6}], "agreement": {"margin": 0.05, "all methods": {"on_each_member's_sign": {"agree": 3, "disagree": 0}, "on_each_pair's_order": {"agree": 1, "disagree": 1, "too_close_to_tell": 1}}, "PBE0-D3(BJ) against ωB97M-V": {"on_each_member's_sign": {"agree": 3, "disagree": 0}, "on_each_pair's_order": {"agree": 2, "disagree": 1}, "mean_difference": 0.0733, "mean_absolute_difference_as_percent_of_the_mean_size": 19.4, "mean_absolute_difference_in_changes_between_members_as_percent_of_their_mean_size": 59.3}, "r²SCAN-D4 against ωB97M-V": {"on_each_member's_sign": {"agree": 3, "disagree": 0}, "on_each_pair's_order": {"agree": 2, "disagree": 1}, "mean_difference": 0.16, "mean_absolute_difference_as_percent_of_the_mean_size": 33.3, "mean_absolute_difference_in_changes_between_members_as_percent_of_their_mean_size": 66.7}, "B2GP-PLYP-D3(BJ) against ωB97M-V": {"on_each_member's_sign": {"agree": 3, "disagree": 0}, "on_each_pair's_order": {"agree": 1, "disagree": 1, "too_close_to_tell": 1}, "mean_difference": 0.00333, "mean_absolute_difference_as_percent_of_the_mean_size": 22.9, "mean_absolute_difference_in_changes_between_members_as_percent_of_their_mean_size": 92.6}}}, {"quantity": "the peak of the total cross section for ionisation by electrons, in Å²", "methods_and_checks": ["The binary-encounter-Bethe (BEB) model, on PySCF's Hartree–Fock orbitals with its threshold moved to DFT's ionisation energy, or on G₀W₀'s levels from ωB97X-D3(BJ). Both have core potentials beyond Ne. On 1 measured peak cross section of a transition metal's compound, BEB on Hartree–Fock's levels is off by 0.30 Å² (2.0%), but that is too few to judge."], "members": [{"member": "ScCp2(SH)", "BEB on Hartree–Fock's levels": 28.7, "BEB on G₀W₀'s levels": 32.5}, {"member": "YCp2(SH)", "BEB on Hartree–Fock's levels": 29.5, "BEB on G₀W₀'s levels": 33.3}, {"member": "LaCp2(SH)", "BEB on Hartree–Fock's levels": 30.8, "BEB on G₀W₀'s levels": 34.8}], "agreement": {"BEB on G₀W₀'s levels against BEB on Hartree–Fock's levels": {"on_each_member's_sign": {"agree": 3, "disagree": 0}, "on_each_pair's_order": {"agree": 3, "disagree": 0}, "mean_difference": 3.87, "mean_absolute_difference_as_percent_of_the_mean_size": 13.0, "mean_absolute_difference_in_changes_between_members_as_percent_of_their_mean_size": 9.5}}}, {"quantity": "the mean static electronic polarisability, in Å³", "methods_and_checks": ["ωB97M-V without its VV10 term, in PySCF, with all electrons in x2c-TZVPPall and diffuse functions. The polarisability is the electronic part alone, from the dipole in small static fields. The check that follows covers only the members that are marked as within it. On 16 measured polarisabilities (of hydrides, halides, three metallocenes and OsO4), ωB97M-V is off by a mean of 0.31 Å³ (3.6%), which passes the limit of 6% that was set beforehand, as do its trends."], "members": [{"member": "ScCp2(SH)", "ωB97M-V": 23.2}, {"member": "YCp2(SH)", "ωB97M-V": 24.0}, {"member": "LaCp2(SH)", "ωB97M-V": 25.6}]}]}